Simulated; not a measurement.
{"formula": "RhIn", "space_group": "Pm-3m", "property": "shifts of the vibrations at Γ with pressure", "method": {"name": "harmonic modes at Γ, from force constants by perturbation theory in r²SCAN, in cells with 2% less and more volume, with the shape and atoms relaxed", "program": "The DFT code, with our own scripts for the modes and their slopes", "known_error": "In our only test on a metal, Sb, the slope was nearly twice the measured one, while in 14 insulators without moments, half of 62 measured slopes, all under 10 cm⁻¹ per GPa, were met within 0.4."}, "notes": ["A Grüneisen parameter is −d ln ν/d ln V, and a slope is that times the frequency over the bulk modulus, both at zero pressure and 0 K.", "In our tests, two codes' Grüneisen parameters differed by up to 0.15 for lines above 170 cm⁻¹, and mostly by up to 0.4 for those from 90 to 150, and none under 90 was compared.", "The k-points can move a metal's low modes far: in our tests a denser mesh raised one by half in one metal, and made a large imaginary one real in another."], "caution": "Some of these results are doubtful; see the notes after them.", "values": {"highest_mode_slope_cm-1_per_GPa": 2.7, "highest_mode_gruneisen_parameter": 2.65, "least_gruneisen_parameter_of_modes_from_50_cm-1": 2.65, "modes": [{"frequency_cm-1": 175, "symmetry": "T1u", "allowed_in": "infrared", "gruneisen_parameter": 2.65, "slope_cm-1_per_GPa": 2.7, "kinetic_energy_and_motion": "Rh 53%, In 47%"}], "bulk_modulus_GPa": 171}, "structure": {"cell": {"a": 3.204}, "sites": [["Rh", "1a", 0, 0, 0], ["In", "1b", 0.5, 0.5, 0.5]], "relaxed_in": "r²SCAN", "starting_structure": "a measured one from the Crystallography Open Database"}, "ground_state": {"method": "r²SCAN", "program": "dft", "energy_above_hull_meV_per_atom": 0, "magnetic_order": "none"}, "notes_on_the_results": {"notes": ["If it's really a metal, free electrons largely hide the infrared lines.", "A separate calculation of its harmonic spectrum, by frozen waves, found no imaginary mode at its own wavevectors."]}, "run_times": {"this_property": ["r²SCAN relaxation in a fixed cell, 3 runs (2 atoms, 6,912 k-points, 1 step): 3 to 4 s each on 4 vCPUs (AMD EPYC), summing to 11 s.", "r²SCAN DFPT Γ-point phonons with their ground state, 3 runs (2 atoms, 6,912 k-points): 14 to 29 s each on 16 vCPUs (AMD EPYC), summing to 59 s.", "Together these used 16 vCPU-minutes."]}}